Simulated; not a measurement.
{"formula": "Ni2PdNpO8", "space_group": "Cmmm", "property": "relaxed structure and formation energy", "method": {"name": "r²SCAN+U (U = 2.4 eV on Ni and 1 eV on Np)", "program": "dft", "known_error": "On 18 oxides and halides of Np and Pu in our tests, each left out of the fit of its elements' energies, it missed measured formation enthalpies by 0.04 eV per atom on average, but, partly against estimated enthalpies, it put some halides 0.05 to 0.27 too low."}, "notes": ["A learned potential took the relaxation's first steps, and DFT finished it. No distortion of lower symmetry was looked for, except any that an order of spins or orbitals brings, so the crystal may be unstable against one.", "The values with spin–orbit coupling rest on a further run, with no atom moved and the spins started along c. All the others leave it out.", "The hull is built from a list of measured and predicted phases of these elements, in the same method. Most of those were relaxed by a learned potential and then loosely by DFT, which in a few left the potential's cell as it was.", "The energies of the metals with a U, and of O₂, F₂ and Cl₂, each have a shift that is fitted to measured formation enthalpies.", "The states at the Fermi level are averaged over about 0.1 eV.", "A label such as O1 counts that element's sites, in the structure's order.", "Our list of phases has no other structure of this formula, so none was compared.", "The moments on neptunium are the spins alone, without the orbital moment, which opposes the spin and is usually as large or larger. The real moments on neptunium, and their order, may be quite different, or they may vanish.", "Neptunium has no stable isotope, so this crystal is radioactive.", "The formation energy isn't corrected for spin–orbit coupling.", "r²SCAN+U can choose the wrong magnetic order, or give one to a crystal that really has none."], "caution": "Some of these results are doubtful; see the notes after them.", "values": {"formation_energy_eV_per_atom": -1.428, "energy_above_hull_meV_per_atom": 96, "band_gap_eV": 0.0, "states_at_fermi_level_per_eV_per_atom": 0.16, "unenhanced_sommerfeld_coefficient_mJ_per_K2_per_mol_of_atoms": 0.37, "density_g_per_cm3": 7.35, "volume_Å3_per_atom": 11.09, "magnetic_order": "ferromagnetic", "kind_of_order_is_decided_in_this_method": true, "net_moment_μB_per_formula_unit": 5.0, "band_gap_with_spin_orbit_eV": 0.0, "states_at_fermi_level_with_spin_orbit_per_eV_per_atom": 0.17, "dimensions_of_bonding": 3, "is_polar": false, "nearest_neighbours_Å": {"Pd–O": 1.95, "Ni–O": 1.96, "Np–O": 2.01}, "neighbours": {"Ni": "6 O (2 at 1.96, 2 at 2.00 and 2 at 2.02 Å) [NiO₆ octahedron, angles 74 to 103°]", "Pd": "6 O (2 at 1.95 and 4 at 2.00 Å) [PdO₆ octahedron, angles 83 to 97°]", "Np": "6 O (2 at 2.01 and 4 at 2.07 Å) [NpO₆ octahedron, angles 80 to 100°]", "O1": "1 Pd at 1.95 Å and 2 Ni at 1.96 Å", "O2": "2 Ni at 2.00 Å and 1 Np at 2.01 Å", "O3": "1 Pd at 2.00 Å, 1 Ni at 2.02 Å and 1 Np at 2.07 Å"}, "shortest_distances_of_other_pairs_Å": {"Ni–Ni": 2.99, "Pd–Np": 3.09, "Ni–Pd": 3.54, "Ni–Np": 3.59}, "lowest_mixture_of_other_formulas": [{"formula": "NiNpO4", "space_group": "P2_1/c", "share_of_atoms": 0.5, "formation_energy_eV_per_atom": -2.33, "structure_is_from": "Alexandria"}, {"formula": "NiPdO3", "space_group": "R-3", "share_of_atoms": 0.417, "formation_energy_eV_per_atom": -0.86, "structure_is_by_analogy": true}, {"formula": "O2", "share_of_atoms": 0.083}], "energy_above_that_mixture_meV_per_atom": 96}, "structure": {"cell": {"a": 6.425, "b": 6.699, "c": 6.182}, "sites": [["Ni", "4k", 0, 0, 0.2415], ["Pd", "2b", 0.5, 0, 0], ["Np", "2c", 0.5, 0, 0.5], ["O", "4g", 0.1972, 0, 0], ["O", "4h", 0.1873, 0, 0.5], ["O", "8n", 0, 0.3016, 0.2424]], "relaxed_in": "r²SCAN+U (U = 2.4 eV on Ni and 1 eV on Np)", "before_relaxation": {"source": "a calculated one from the Alexandria database", "space_group": "Cmmm", "cell": {"a": 6.528, "b": 6.822, "c": 6.27}, "sites": [["Ni", "4k", 0, 0, 0.24], ["Pd", "2b", 0.5, 0, 0], ["Np", "2c", 0.5, 0, 0.5], ["O", "4g", 0.199, 0, 0], ["O", "4h", 0.1996, 0, 0.5], ["O", "8n", 0, 0.3048, 0.2481]]}}, "notes_on_the_results": {"notes": ["Through its 6 O, Ni shares edges with 2 Ni, and corners with 4 Pd and 4 Np. Through its 6 O, Pd shares edges with 2 Np, and corners with 8 Ni. Through its 6 O, Np shares edges with 2 Pd, and corners with 8 Ni.", "The formation energy is relative to Ni's fitted energy, fcc Pd (ferromagnetic in r²SCAN, unlike the real metal; the moments lower that metal by about 10 meV per Pd atom), Np's fitted energy and O₂'s fitted energy.", "Occupations of the d and f shells' natural orbitals, out of 1 for each spin, with U = 2.4 eV on Ni and 1 eV on Np: Ni, majority 1.00, 0.99 × 2, 0.96, 0.89 and minority 0.99, 0.97, 0.96, 0.21, 0.18; Np, majority 0.99, 0.43, 0.37 × 2, 0.15, 0.14, 0.12 and minority 0.30, 0.24, 0.23, 0.14, 0.12, 0.08, 0.01. These 5f orbitals are found without spin–orbit coupling, which would mix them, so the real states are combinations of them.", "The electrons with a U may settle in several states, and this is the lowest that a search found in this cell.", "It has no gap, as the valence and conduction bands overlap, by at least 0.52 eV.", "With spin–orbit coupling it has no gap, as the valence and conduction bands, of both spins together, overlap by at least 0.35 eV. Without it there is none, as they overlap by at least 0.52 eV. The two overlaps come from different k-points, so a change in them needn't all be the coupling's.", "The crystal comes out as a metal with its U, which suits insulators: a U favours moments, and an order of charges or orbitals that would open a gap can be missed."]}, "run_times": {"relaxation_and_ground_state": ["The learned potential PET-OMat, first guess at the structure, which DFT may not use (12 atoms): 11 s on 4 vCPUs (AMD EPYC).", "r²SCAN+U single point, 19 runs (12 atoms): from 10 s (150 k-points, light settings) to 71 s (150 k-points, spin-polarised, light settings) on 4 vCPUs, summing to 9.1 min.", "r²SCAN+U single point, 20 runs (spin-polarised): from 14 s (24 atoms, 96 k-points, light settings) to 3.9 min (48 atoms, 160 k-points) on 16 vCPUs, summing to 14 min.", "r²SCAN+U search for the lowest filling of the orbitals, 2 runs (12 atoms, spin-polarised, light settings): 22 s (32 k-points) and 30 s (3×3×3 k-mesh) on 4 vCPUs (Intel Xeon).", "r²SCAN+U relaxation, 4 runs: from 55 s (12 atoms, 300 k-points, spin-polarised, 6 steps) to 14 min (48 atoms, 160 k-points, spin-polarised, 6 steps) on 16 vCPUs, summing to 18 min.", "r²SCAN+U single point with band energies, 6 runs (12 atoms, 640 k-points, spin-polarised): from 29 s (bands at 41 k-points) to 71 s (bands at 272 k-points) on 16 vCPUs, summing to 5.0 min.", "r²SCAN+U single point with density of states (12 atoms, 245 k-points, 1,960-point k-mesh for the density of states, spin-polarised): 23 s on 16 vCPUs (AMD EPYC).", "r²SCAN+U+SOC single point with density of states (12 atoms, 245 k-points, 1,960-point k-mesh for the density of states): 2.8 min on 16 vCPUs (AMD EPYC).", "r²SCAN+U+SOC single point with band energies (12 atoms, 245 k-points, bands at 19 k-points): 67 s on 16 vCPUs (AMD EPYC).", "Together these used 12 vCPU-hours."]}}